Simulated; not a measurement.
{"formula": "NiRhZn", "space_group": "P-3m1", "property": "relaxed structure and formation energy", "method": {"name": "r²SCAN", "program": "dft", "known_error": "On magnetic metals in our tests, it missed measured formation enthalpies by 0.08 eV per atom and volumes by 2% on average. Its competing phases and elements may have used any of our builds. Put on one zero, their energies agreed within 0.13 meV per atom in nine of ten, but about one magnetic run in fifty ended in another state."}, "notes": ["A learned potential took the relaxation's first steps, and DFT finished it. No distortion of lower symmetry was looked for, except any that an order of spins or orbitals brings, so the crystal may be unstable against one.", "The hull is built from a list of measured and predicted phases of these elements, in the same method. Most of those were relaxed by a learned potential and then loosely by DFT, which in a few left the potential's cell as it was.", "In our tests the cohesive energies of 22 transition metals missed by 0.4 eV per atom on average, and a compound carries its elements' errors in proportion.", "The states at the Fermi level are averaged over about 0.1 eV.", "A label such as Ni1 counts that element's sites, in the structure's order.", "The formation energy is relative to ferromagnetic fcc Ni, fcc Rh and hcp Zn.", "Our list of phases has no other structure of this formula, so none was compared.", "r²SCAN can give a metal moments that are too large, or that the real one lacks, and can choose the wrong order."], "structure": {"cell": {"a": 4.141, "c": 5.057}, "sites": [["Ni", "1a", 0, 0, 0], ["Ni", "1b", 0, 0, 0.5], ["Rh", "2d", "1/3", "2/3", 0.1643], ["Zn", "2d", "1/3", "2/3", 0.6614]], "relaxed_in": "r²SCAN", "before_relaxation": {"source": "a calculated one from the Alexandria database", "space_group": "P-3m1", "cell": {"a": 4.198, "c": 5.114}, "sites": [["Ni", "1a", 0, 0, 0], ["Ni", "1b", 0, 0, 0.5], ["Rh", "2d", "1/3", "2/3", 0.1623], ["Zn", "2d", "1/3", "2/3", 0.6609]]}}, "values": {"formation_energy_eV_per_atom": -0.219, "energy_above_hull_meV_per_atom": 72, "cohesive_energy_eV_per_atom": 4.07, "band_gap_eV": 0.0, "states_at_fermi_level_per_eV_per_atom": 0.41, "unenhanced_sommerfeld_coefficient_mJ_per_K2_per_mol_of_atoms": 0.96, "density_g_per_cm3": 10.04, "volume_Å3_per_atom": 12.51, "magnetic_order": "ferromagnetic", "kind_of_order_is_decided_in_this_method": true, "net_moment_μB_per_formula_unit": 1.09, "dimensions_of_bonding": 3, "is_polar": false, "nearest_neighbours_Å": {"Rh–Zn": 2.51, "Ni–Ni": 2.53, "Ni–Zn": 2.53}, "neighbours": {"Ni1": "2 Ni at 2.53 Å, 6 Rh at 2.53 Å and 6 Zn at 2.94 Å", "Ni2": "6 Zn at 2.53 Å, 2 Ni at 2.53 Å and 6 Rh at 2.93 Å", "Rh": "5 Zn (1 at 2.51, 1 at 2.54 and 3 at 2.55 Å), 6 Ni (3 at 2.53 and 3 at 2.93 Å) and 3 Rh at 2.91 Å", "Zn": "5 Rh (1 at 2.51, 1 at 2.54 and 3 at 2.55 Å), 6 Ni (3 at 2.53 and 3 at 2.94 Å) and 3 Zn at 2.90 Å"}, "lowest_mixture_of_other_formulas": [{"formula": "RhZn", "space_group": "Pm-3m", "share_of_atoms": 0.667, "formation_energy_eV_per_atom": -0.436, "structure_is_from": "the Materials Project"}, {"formula": "Ni", "share_of_atoms": 0.333}], "energy_above_that_mixture_meV_per_atom": 72}, "run_times": {"relaxation_and_ground_state": ["The learned potential PET-OMat, first guess at the structure, which DFT may not use (6 atoms): 9 s on 4 vCPUs (AMD EPYC).", "r²SCAN single point, 11 runs: from 8 s (6 atoms, 144 k-points, spin-polarised) to 33 s (6 atoms, 1,152 k-points, spin-polarised) on 4 vCPUs (Intel Xeon), summing to 3.4 min.", "r²SCAN single point, 6 runs (spin-polarised): from 11 s (12 atoms, 288 k-points, light settings) to 48 s (24 atoms, 288 k-points) on 16 vCPUs, summing to 1.9 min.", "r²SCAN relaxation, 2 runs (spin-polarised, 5 steps): 9 s (6 atoms, 486 k-points) and 47 s (24 atoms, 140 k-points) on 16 vCPUs.", "r²SCAN single point with band energies (6 atoms, 1,152 k-points, bands at 330 k-points, spin-polarised): 12 s on 16 vCPUs (AMD EPYC).", "Together these used 63 vCPU-minutes."]}}